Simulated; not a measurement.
{"formula": "K4TlPu3Se8", "space_group": "R-3m", "property": "plasma frequency and Fermi velocity", "method": {"name": "r²SCAN+rVV10", "program": "The DFT code and BoltzTraP2 26.3.1", "known_error": "In our tests on 28 metals, its plasma frequencies missed the measured ones by 13% in the median and were mostly too high, most of all in the magnets Fe and FeSn, at 1.7 and 2.6 times the measured."}, "notes": ["BoltzTraP2 interpolated the bands from 891 irreducible k-points. The sums over the Fermi surface are at 300 K, without spin–orbit coupling. The plasma frequency is Drude's, unscreened. All electrons are taken to have one mean free path λ, which isn't calculated. Correlations that make electrons heavier are left out.", "In reality an actinide's 5f bands are much changed by spin–orbit coupling and by correlation, which are left out, so these figures are only a rough guide wherever those bands reach the Fermi level.", "These are the figures of the magnetic order that is given, and can change much with that order.", "The remaining notes are on the crystal's structure and ground state.", "A partly filled 5f shell has several states in r²SCAN, and a calculation can end in one that is up to 0.1 eV per atom above the lowest, with another gap and another ranking of the magnetic orders.", "r²SCAN puts the filled 5f levels of plutonium too high and the empty ones too low, which can close a gap, and then makes its magnetic order unreliable.", "r²SCAN+rVV10 can give a metal moments that are too large, or that the real one lacks, and can choose the wrong order."], "caution": "Some of these results are doubtful; see the notes after them.", "structure": {"cell": {"a": 8.572, "c": 22.571}, "sites": [["K", "3a", 0, 0, 0], ["K", "9e", 0.5, 0, 0], ["Tl", "3b", 0, 0, 0.5], ["Pu", "9d", 0.5, 0, 0.5], ["Se", "6c", 0, 0, 0.2357], ["Se", "18h", 0.1595, 0.8405, 0.0965]], "relaxed_in": "r²SCAN+rVV10", "starting_structure": "a calculated one from the Alexandria database"}, "values": {"plasma_frequency_eV": 1.17, "rms_fermi_velocity_1e5_m_per_s": 1.17, "resistivity_times_mean_free_path_1e-16_ohm_m2": 63.6, "lowest_plasma_frequency_eV": 0.1, "highest_plasma_frequency_eV": 1.43, "resistivity_times_mean_free_path_along_best_axis_1e-16_ohm_m2": 42.6, "resistivity_times_mean_free_path_along_worst_axis_1e-16_ohm_m2": null, "spin_polarisation_of_current_percent": -34}, "ground_state": {"method": "r²SCAN+rVV10", "program": "dft", "energy_above_hull_meV_per_atom": 28, "magnetic_order": "ferromagnetic", "kind_of_order_is_decided_in_this_method": false}, "notes_on_the_results": {"notes": ["The plasma frequency is 1.43 eV in the ab plane and 0.10 along c, with a root mean square of 1.17.", "The resistivity times λ is 42.6 × 10⁻¹⁶ Ω m² in the ab plane and 4500 along c, with a harmonic mean of 63.6. A product of over 999 isn't given as a value, since it is only rough, and the k-mesh's noise can make it far too low.", "The mean plasma frequency is 0.67 eV for the majority spin and 0.96 eV for the minority spin, which add in squares. In these sums the two spins have 1.07 and 0.06 states per eV and atom, with root-mean-square velocities of 0.69 and 4.08 × 10⁵ m/s. With one relaxation time, the current's spin polarisation is 34%, in favour of the minority spin.", "A plasma frequency under 0.2 eV may be mostly the k-mesh's noise.", "The remaining notes are on the crystal's structure and ground state.", "The ground state's moments on plutonium are the spins alone, without the orbital moments that spin–orbit coupling brings. The real moments on plutonium, and their order, may be quite different, or they may vanish.", "The magnetic order is undecided, since the lowest states are too close to rank with confidence."]}, "run_times": {"this_property": ["r²SCAN+rVV10 single point with band energies, 10 runs (16 atoms, 8×8×8 k-mesh, spin-polarised): from 5.7 min (bands at 55 k-points) to 27 min (bands at 344 k-points) on 16 vCPUs (Intel Xeon), summing to 2.3 h.", "BoltzTraP2, band interpolation and Boltzmann transport, 5 runs (16 atoms, 7 bands): from 2 s (344 irreducible k-points) to 6 s (891 irreducible k-points) on 4 vCPUs (AMD EPYC), summing to 18 s.", "Together these used 37 vCPU-hours."]}}